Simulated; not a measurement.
{"material": "amorphous Al₅₃Hf₄₇ oxide", "nominal_atomic_percent": {"Al": 19.38, "Hf": 17.18, "O": 63.44}, "how_its_cells_were_made": "The learned potential PET-MAD-S 1.6 cooled 6 melts of about 101 atoms (starting temperature 4200 to 4400 K) at 93 to 97 K/ps, with its pressure corrected to DFT's, to 45% of their starting temperature, and then to 300 K in a few ps. VASP, in r²SCAN+rVV10 without spin, then relaxed each glass's atoms and volume at 0 K. Springs kept the hot anions from pairing. So fast a quench leaves more disorder than a real glass has, and the composition may really crystallise or unmix.", "cell": "Number 1 of 6. One cell's values scatter about the glass's.", "atoms_in_the_cell": {"Al": 20, "Hf": 17, "O": 64}, "structure": {"method": "A learned potential's quench, last relaxed in r²SCAN+rVV10 by our DFT code.", "cubic_cell_side_angstrom": 10.61, "positions_angstrom": {"Al": [[1.39, 9.31, 9.67], [5.57, 9.48, 9.64], [3.5, 0.39, 5.96], [9.75, 3.28, 8.69], [3.77, 4.13, 7.86], [2.38, 6.27, 9.55], [9.4, 10.39, 5.65], [6.61, 3.98, 8.45], [2.13, 1.73, 8.33], [3.4, 10.16, 0.83], [5.93, 3.65, 5.45], [8.2, 2.38, 6.17], [4.31, 8.56, 7.03], [0.91, 4.2, 6.82], [0.67, 5.39, 3.36], [6.32, 0.86, 7.39], [5.95, 8.27, 1.8], [7.19, 7.32, 7.69], [7.36, 5.73, 2.4], [6.33, 2.67, 2.21]], "Hf": [[4.98, 2.3, 10.27], [3.44, 5.07, 4.69], [10.35, 5.27, 0.57], [0.04, 2.56, 3.72], [0.92, 10.22, 2.56], [1.73, 8.13, 5.3], [10.19, 7.53, 8.08], [5.3, 6.3, 10.1], [8.78, 10.32, 8.65], [5.6, 7.21, 4.73], [8.72, 8.27, 0.35], [8.85, 1.64, 0.54], [9.15, 5.48, 5.62], [3.28, 2.11, 3.22], [6.17, 0.03, 4.45], [2.8, 7.35, 2.14], [8.97, 8.23, 3.51]], "O": [[4.51, 3.27, 4.38], [9.98, 9.52, 7.11], [6.72, 5.89, 8.57], [3.68, 7.34, 5.78], [9.49, 1.62, 5.12], [3.8, 5.67, 8.68], [3.35, 2.85, 9.1], [5.36, 3.91, 7.16], [6.01, 7.95, 6.57], [6.44, 1.88, 5.8], [5.42, 5.33, 5.2], [6.7, 10.24, 8.59], [6.0, 6.43, 1.49], [1.47, 1.22, 3.94], [10.56, 9.49, 4.47], [6.42, 8.25, 10.58], [7.45, 6.68, 3.98], [0.15, 4.15, 5.17], [1.23, 5.03, 9.89], [1.91, 6.35, 4.2], [7.8, 3.98, 5.39], [2.19, 8.87, 3.39], [10.27, 9.18, 9.64], [9.54, 1.5, 9.26], [10.11, 4.99, 7.55], [5.62, 8.89, 3.61], [4.66, 0.21, 10.39], [8.76, 6.43, 1.56], [4.19, 6.49, 3.3], [7.62, 8.71, 2.11], [0.58, 7.03, 6.4], [2.59, 0.76, 1.77], [1.12, 6.23, 1.82], [2.88, 1.72, 6.77], [10.3, 4.14, 2.49], [3.43, 6.6, 0.34], [9.74, 6.71, 9.93], [0.72, 2.8, 7.91], [9.4, 3.64, 10.42], [1.9, 9.16, 0.76], [8.22, 8.26, 8.77], [8.56, 7.0, 6.67], [2.11, 3.83, 3.49], [7.12, 4.08, 2.71], [4.11, 0.61, 4.31], [8.18, 3.3, 7.8], [8.37, 10.37, 0.13], [2.61, 4.53, 6.55], [10.11, 1.28, 2.14], [6.08, 2.09, 8.64], [2.74, 9.49, 6.46], [8.01, 9.65, 4.76], [2.0, 0.25, 9.23], [9.96, 6.47, 4.05], [8.17, 0.7, 6.93], [1.61, 7.72, 8.88], [4.29, 8.81, 1.49], [4.55, 8.35, 8.77], [10.1, 8.87, 1.93], [5.67, 4.25, 10.03], [5.12, 10.38, 6.53], [4.61, 2.6, 1.71], [6.7, 1.23, 3.11], [6.94, 2.17, 0.62]]}}, "density": {"method": "The volume that VASP's r²SCAN+rVV10 gave after the learned potential's quench.", "known_error": "It was 4% from the measured density (root mean square) in 45 oxide glasses and dense films.", "g_per_cm3": 6.39}, "thermal_conductivity": {"method": "Calculated by the harmonic theory of Allen and Feldman, in r²SCAN+rVV10 without spin, by our plane-wave PAW DFT code. That relaxed the cell's atoms again at its volume, to 0.003 eV/Å, and found its force constants by perturbation theory, at 500 eV and Γ. They were interpolated to 4×4×4 wavevectors, with the long-ranged forces of the Born charges. A mode's diffusivity sums its couplings to the others by the heat flux, and we gave that sum's delta function a Gaussian's standard deviation of 1.3 meV, which is four spacings of the lower half of the modes. The modes have Bose–Einstein statistics, and the structure is frozen at every temperature. Anharmonicity, the long free paths of sound waves, any electrons' heat and a film's interfaces are left out.", "known_error": "It usually reads low, and it failed its check on films. For about 55 bulk oxide glasses at room temperature, it gave a median 0.8 of the measured value, and 0.65 to 1.1 for eight in ten. About a quarter of those were measured as diffusivities, which we multiplied by our own heat capacities. For 19 oxide and nitride films the median was 0.8 too, but that range was 0.5 to 1.6, and it predicted the changes between one laboratory's films no better than assuming none. In–Zn and In–Ga–Zn oxides read 0.45 to 0.75, and no oxide of Hf or Zr could be checked. Other temperatures are nearly unchecked, and the cold values can be much lower still, as Si₃N₄'s was at 100 K.", "at_300_k_w_per_m_k": 0.852, "along_x_y_and_z_at_300_k_w_per_m_k": [0.828, 0.907, 0.819], "by_temperature_w_per_m_k": {"100 K": 0.375, "150 K": 0.543, "200 K": 0.677, "250 K": 0.777, "300 K": 0.852, "400 K": 0.948, "500 K": 1.0, "600 K": 1.04}}, "dielectric_response": {"method": "Perturbation theory in r²SCAN+rVV10 by our DFT code, on a shifted 2×2×2 mesh, with the ions' part from the harmonic modes at Γ. One soft mode can dominate that part in a cell.", "known_error": "These weren't themselves checked against measurements. In 356 oxide cells both constants were a median 2% above those of a method in VASP, whose static constant erred by about 25% against measured oxides. That one was 1.6 to 1.8 times too high for five of nine films with much La or Zr, and only 0.4 to 0.6 of the four highest measured constants, those of Nb₂O₅, SrTa₂O₆, LaLuO₃ and a bismuth borate.", "electronic_dielectric_constant": 3.53, "static_dielectric_constant": 12.6, "mean_born_charges_e": {"Al": 2.88, "Hf": 4.73, "O": -2.16}}, "run_times": ["r²SCAN+rVV10 relaxation, perturbation theory with a field and Allen–Feldman sums in our DFT code (101 atoms): 559 s on 16 vCPUs (AMD EPYC)."]}